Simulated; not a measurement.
{"formula": "AsN4S4F5", "space_group": "P2_1/m", "property": "relaxed structure and formation energy", "method": {"name": "r²SCAN+rVV10", "program": "dft", "known_error": "On crystals of molecules or chains in our tests, it missed measured formation enthalpies by 0.07 eV per atom and volumes by 3% on average; but in 131 F-rich crystals, r²SCAN+rVV10, mostly without a U, made every volume smaller than the measured one, by 6% on average. Its competing phases and elements may have used any of our builds. Put on one zero, their energies agreed within 0.13 meV per atom in nine of ten, but about one magnetic run in fifty ended in another state."}, "notes": ["The hull is built from a list of measured and predicted phases of these elements, in the same method. Most of those were relaxed by a learned potential and then loosely by DFT, which in a few left the potential's cell as it was.", "The cohesive energy is relative to free atoms, and not to free molecules.", "A label such as N1 counts that element's sites, in the structure's order.", "Another structure of this formula may hold other molecules, as an isomer does, and then isn't a form of the same compound."], "caution": "Some of these results are doubtful; see the notes after them.", "values": {"formation_energy_eV_per_atom": -0.731, "energy_above_hull_meV_per_atom": 271, "cohesive_energy_eV_per_atom": 3.52, "band_gap_eV": 1.62, "gap_is_direct": false, "least_direct_gap_eV": 2.03, "density_g_per_cm3": 2.74, "volume_Å3_per_atom": 15.34, "magnetic_order": "none", "dimensions_of_bonding": 0, "is_polar": false, "nearest_neighbours_Å": {"N–S": 1.55, "As–F": 1.73}, "neighbours": {"As": "5 F (1 at 1.73 and 4 at 1.75 Å) and 1 N at 1.93 Å [AsF₅N octahedron]", "N1": "2 S at 1.66 Å (115° apart) and 1 As at 1.93 Å", "N2 and N3": "2 S at 1.55 to 1.59 Å (139 to 141° apart)", "S1 and S2": "2 N at 1.55 to 1.66 Å (110 to 119° apart)", "F1, F2 and F3": "1 As at 1.73 to 1.75 Å"}, "lowest_mixture_of_other_formulas": [{"formula": "N2", "space_group": "P4_2/mnm", "share_of_atoms": 0.286, "formation_energy_eV_per_atom": -0.047, "structure_is_from": "the Materials Project"}, {"formula": "(SF3)(AsF6)", "space_group": "P2_1/c", "share_of_atoms": 0.262, "formation_energy_eV_per_atom": -2.105, "structure_is_by_analogy": true}, {"formula": "S", "share_of_atoms": 0.262}, {"formula": "AsF3", "space_group": "Pna2_1", "share_of_atoms": 0.191, "formation_energy_eV_per_atom": -2.296, "structure_is_from": "the Materials Project"}], "energy_above_that_mixture_meV_per_atom": 271}, "structure": {"cell": {"a": 5.467, "b": 10.859, "c": 7.643, "beta": 108.75}, "sites": [["As", "2e", 0.139, 0.25, 0.1449], ["N", "2e", 0.284, 0.25, 0.945], ["N", "2e", 0.7216, 0.25, 0.622], ["N", "4f", 0.087, 0.0733, 0.6967], ["S", "4f", 0.1954, 0.6138, 0.4037], ["S", "4f", 0.3421, 0.1205, 0.8487], ["F", "2e", 0.0182, 0.25, 0.3283], ["F", "4f", 0.0819, 0.6365, 0.9684], ["F", "4f", 0.3601, 0.1351, 0.2519]], "relaxed_in": "r²SCAN+rVV10", "before_relaxation": {"source": "a measured one from the Crystallography Open Database", "space_group": "P2_1/m", "cell": {"a": 5.593, "b": 11.062, "c": 7.682, "beta": 109.1}, "sites": [["As", "2e", 0.1526, 0.25, 0.149], ["N", "2e", 0.283, 0.25, 0.9482], ["N", "2e", 0.7421, 0.25, 0.6297], ["N", "4f", 0.0979, 0.0771, 0.7012], ["S", "4f", 0.1769, 0.6175, 0.3966], ["S", "4f", 0.3463, 0.1245, 0.8534], ["F", "2e", 0.0421, 0.25, 0.3311], ["F", "4f", 0.062, 0.6402, 0.9602], ["F", "4f", 0.3676, 0.1387, 0.2519]]}}, "measured": ["Measured at an unlisted temperature: a = 5.593 Å, b = 11.062 Å, c = 7.682 Å and β = 109.10° (Gillespie et al., Acta Crystallographica B 36, 655, 1980; COD 2106318). The relaxed volume is 4.3% smaller. In the measured cell, the relaxed fractional coordinates put every atom within 0.13 Å of its measured place."], "notes_on_the_results": {"notes": ["DFT reaches this structure both by itself and after a learned potential has taken the relaxation's first steps. No distortion of lower symmetry was looked for, except any that an order of spins or orbitals brings, so the crystal may be unstable against one.", "The strongest bonds, judged by their lengths, form separate AsN₄S₄F₅ groups, and the shortest contact between those is S–F at 2.96 Å.", "The formation energy is relative to grey As, N₂ molecules, orthorhombic S₈ and F₂ molecules.", "Another structure of this formula, one from the Materials Project in space group P2_1/c, is level with the crystal, and has nearly the same volume.", "No moments survive from a start with parallel spins.", "The band gap is indirect, from Γ to the zone-boundary point k = (0.5, 0, 0). The least direct gap lies at Γ. Here k is in the reciprocal axes of the conventional cell.", "In our tests on crystals of molecules, so narrow a gap in r²SCAN+rVV10 was typically 25 to 40% narrower than HSE06's, which may itself be too narrow."]}, "run_times": {"relaxation_and_ground_state": ["r²SCAN+rVV10 single point, 2 runs (28 atoms, 24 k-points, spin-polarised): 8 to 16 s each on 16 vCPUs (Intel Xeon).", "r²SCAN+rVV10 relaxation, 4 runs (28 atoms): from 10 s (12 k-points, 7 steps) to 39 s (24 k-points, 12 steps) on 16 vCPUs (Intel Xeon), summing to 89 s.", "r²SCAN+rVV10 single point with band energies, 4 runs (28 atoms, 24 k-points): from 9 s (bands at 10 k-points) to 28 s (bands at 86 k-points) on 16 vCPUs (Intel Xeon), summing to 61 s.", "Together these used 46 vCPU-minutes."]}}